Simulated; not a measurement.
{"formula": "La2Fe12Si7", "space_group": "P-6", "property": "relaxed structure and formation energy", "method": {"name": "r²SCAN", "program": "dft", "known_error": "On magnetic metals in our tests, it missed measured formation enthalpies by 0.08 eV per atom and volumes by 2% on average. Its competing phases and elements may have used any of our builds. Put on one zero, their energies agreed within 0.13 meV per atom in nine of ten, but about one magnetic run in fifty ended in another state."}, "notes": ["The hull is built from a list of measured and predicted phases of these elements, in the same method. Most of those were relaxed by a learned potential and then loosely by DFT, which in a few left the potential's cell as it was.", "In our tests the cohesive energies of 22 transition metals missed by 0.4 eV per atom on average, and a compound carries its elements' errors in proportion.", "The states at the Fermi level are averaged over about 0.1 eV.", "A label such as La1 counts that element's sites, in the structure's order.", "The formation energy is relative to double hcp La, ferromagnetic bcc Fe and diamond Si.", "Our list of phases has no other structure of this formula, so none was compared.", "r²SCAN puts the magnetic metals Cr, Fe and Co too low in energy beside many of their compounds, so one that has been made can seem unstable, most of all where that element is among its competing phases. In our tests, the formation energies of CoSb, Co₂P, Zr₂Co, HfCo₂, FeGe, FeSi and Cr₃Si lay about 0.1 to 0.2 eV per atom above measured ones, but those of Pt's alloys with Cr or Fe (CrPt₃, FePt, FePt₃ and Fe₃Pt) lay about as far below.", "r²SCAN can give a metal moments that are too large, or that the real one lacks, and can choose the wrong order."], "structure": {"cell": {"a": 9.277, "c": 3.958}, "sites": [["La", "1a", 0, 0, 0], ["La", "1d", "1/3", "2/3", 0.5], ["Fe", "3j", 0.1362, 0.361, 0], ["Fe", "3j", 0.3798, 0.1863, 0], ["Fe", "3k", 0.0161, 0.726, 0.5], ["Fe", "3k", 0.5537, 0.1503, 0.5], ["Si", "1e", "2/3", "1/3", 0], ["Si", "3j", 0.0368, 0.568, 0], ["Si", "3k", 0.2543, 0.0146, 0.5]], "relaxed_in": "r²SCAN", "before_relaxation": {"source": "a guess, made by putting other elements into a known structure and scaling its cell", "space_group": "P-6", "cell": {"a": 9.262, "c": 3.789}, "sites": [["La", "1a", 0, 0, 0], ["La", "1d", "1/3", "2/3", 0.5], ["Fe", "3j", 0.1184, 0.3869, 0], ["Fe", "3j", 0.3905, 0.195, 0], ["Fe", "3k", 0.0312, 0.751, 0.5], ["Fe", "3k", 0.5628, 0.1353, 0.5], ["Si", "1e", "2/3", "1/3", 0], ["Si", "3j", 0.0471, 0.6022, 0], ["Si", "3k", 0.2728, 0.028, 0.5]]}}, "values": {"formation_energy_eV_per_atom": -0.232, "energy_above_hull_meV_per_atom": 130, "cohesive_energy_eV_per_atom": 4.83, "band_gap_eV": 0.0, "states_at_fermi_level_per_eV_per_atom": 0.64, "unenhanced_sommerfeld_coefficient_mJ_per_K2_per_mol_of_atoms": 1.51, "density_g_per_cm3": 6.44, "volume_Å3_per_atom": 14.05, "magnetic_order": "ferromagnetic", "kind_of_order_is_decided_in_this_method": true, "net_moment_μB_per_formula_unit": 26.91, "dimensions_of_bonding": 3, "is_polar": false, "nearest_neighbours_Å": {"Fe–Si": 2.3, "La–Fe": 2.93, "La–Si": 3.03}, "neighbours": {"La1": "12 Fe (3 at 2.93, 3 at 3.05 and 6 at 3.28 Å), 6 Si at 3.03 Å and 2 La at 3.96 Å", "La2": "6 Si at 3.13 Å, 9 Fe (6 at 3.18 and 3 at 3.25 Å) and 2 La at 3.96 Å [3 more Si at 3.65 Å]", "Fe1": "4 Si (2 at 2.36, 1 at 2.41 and 1 at 2.51 Å), 3 Fe (1 at 2.59 and 2 at 2.61 Å) and 3 La (1 at 2.93 and 2 at 3.18 Å)", "Fe2": "4 Si (1 at 2.30, 1 at 2.42 and 2 at 2.44 Å), 7 Fe at 2.59 to 2.99 Å and 1 La at 3.05 Å [1 more Si at 3.03 Å]", "Fe3": "4 Si (1 at 2.47, 1 at 2.48 and 2 at 2.53 Å), 5 Fe (1 at 2.59, 2 at 2.60 and 2 at 2.61 Å) and 3 La (1 at 3.25 and 2 at 3.28 Å)", "Fe4": "5 Si (1 at 2.41, 2 at 2.47 and 2 at 2.57 Å) and 5 Fe (2 at 2.57, 1 at 2.59 and 2 at 2.68 Å)", "Si1": "9 Fe (3 at 2.30 and 6 at 2.47 Å)", "Si2": "7 Fe at 2.41 to 2.57 Å, 1 Si at 3.01 Å and 2 La at 3.13 Å [1 more Fe at 3.03 Å]", "Si3": "7 Fe at 2.36 to 2.48 Å and 2 La at 3.03 Å"}, "lowest_mixture_of_other_formulas": [{"formula": "LaFe3Si2", "space_group": "P6_3/mmc", "share_of_atoms": 0.571, "formation_energy_eV_per_atom": -0.456, "structure_is_from": "Alexandria"}, {"formula": "Fe3Si", "space_group": "Pm-3n", "share_of_atoms": 0.286, "formation_energy_eV_per_atom": -0.217, "structure_is_from": "our own calculations"}, {"formula": "FeSi", "space_group": "P2_13", "share_of_atoms": 0.143, "formation_energy_eV_per_atom": -0.276, "structure_is_from": "the Materials Project"}], "energy_above_that_mixture_meV_per_atom": 130}, "notes_on_the_results": {"notes": ["DFT reaches this structure both by itself and after a learned potential has taken the relaxation's first steps. No distortion of lower symmetry was looked for, except any that an order of spins or orbitals brings, so the crystal may be unstable against one.", "The Fe₃Si in the mixture lies 15 meV per atom below a measured form, which is in space group Fm-3m (COD 9015475)."]}, "run_times": {"relaxation_and_ground_state": ["The learned potential PET-OMat, first guess at the structure, which DFT may not use (21 atoms): 11 s on 4 vCPUs (Intel Xeon).", "r²SCAN single point, 2 runs (21 atoms, 54 k-points, spin-polarised): 46 to 58 s each on 4 vCPUs (Intel Xeon).", "r²SCAN single point, 26 runs: from 14 s (21 atoms, 250 k-points, light settings) to 5.8 min (42 atoms, 234 k-points, spin-polarised) on 16 vCPUs, summing to 30 min.", "r²SCAN relaxation, 6 runs (spin-polarised): from 38 s (21 atoms, 160 k-points, 9 steps) to 5.4 min (42 atoms, 72 k-points, 11 steps) on 16 vCPUs, summing to 15 min.", "r²SCAN single point (21 atoms, 250 k-points, spin-polarised, light settings): 4.0 min on 16 vCPUs (AMD EPYC).", "r²SCAN single point with band energies (21 atoms, 468 k-points, bands at 113 k-points, spin-polarised): 2.8 min on 16 vCPUs (Intel Xeon).", "Together these used 14 vCPU-hours."]}}